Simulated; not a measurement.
{"formula": "Nb5H4", "space_group": "I4/m", "property": "optical response and colour of a metal", "method": {"name": "r²SCAN", "program": "dft", "known_error": "In our tests on 21 metals, its reflectance near 633 nm missed the measured one by 4 percentage points in the median, but by 19 to 28 in copper, TiN and AuAl₂, and in an earlier test by 38 in VN."}, "notes": ["The spectrum is that of independent particles, without local fields or spin–orbit coupling. The free electrons' damping isn't calculated, but taken as 0.1 eV. The transitions between bands are smeared by 0.1 eV, and their lifetimes, which would smooth peaks and dips, are left out.", "A reflectance is a flat surface's at normal incidence, and the colour is that of its mirror reflection in daylight. They and ε are means over polarisations. The film is free-standing and has that mean ε, and the sunlight is AM1.5G. The sphere is far smaller than the wavelength, and a value for a range is a mean over photon energy.", "The lowest plasmon is taken as the first energy at which ε₁ rises through zero with an ε₂ under 2, or under 5 if that zero is sharp. The strongest peak of energy loss can lie far higher. Over 8 eV ε₁ often grazes zero, so the plasmon can be many eV wide, and another zero could have counted. Its energy hasn't been tested against measurement."], "values": {"unscreened_plasma_energy_of_free_electrons_eV": 4.15, "polarisation_of_plasmon_and_onset": "none, as they are those of the mean ε", "lowest_plasmon_eV": 21.19, "interband_onset_eV": null, "reflectance_percent": {"450 nm": 50, "550 nm": 53, "633 nm": 55, "650 nm": 55}, "permittivity_at_633_nm": {"ε1": 1.9, "ε2": 23}, "interband_ε2": {"0.5 eV": 61, "0.75 eV": 43, "1 eV": 42, "1.25 eV": 35, "1.5 eV": 29, "2 eV": 22, "3 eV": 17, "5 eV": 10}, "colour_CIELAB": {"L*": 78, "a*": 0, "b*": 3, "C*": 3}, "sunlight_absorbed_by_an_opaque_piece_percent": 42, "daylight_through_a_10_nm_film_percent": 21, "width_of_hyperbolic_range_eV": 0.0, "absorption_of_a_small_sphere_in_water_um2_per_um3": {"400 to 700 nm": 12, "700 to 1350 nm": 4.5}, "mean_interband_ε2_from_800_to_2500_nm": 40}, "structure": {"cell": {"a": 7.683, "c": 3.447}, "sites": [["Nb", "2a", 0, 0, 0], ["Nb", "8h", 0.201, 0.4004, 0], ["H", "8h", 0.0006, 0.7487, 0]], "relaxed_in": "r²SCAN", "starting_structure": "a calculated one from the Alexandria database"}, "ground_state": {"method": "r²SCAN", "program": "dft", "energy_above_hull_meV_per_atom": 27, "magnetic_order": "none"}, "notes_on_the_results": {"notes": ["The free electrons' plasma energy is 4.15 eV (4.2 across c and 4.1 along c). The mean ε₁ first rises through zero at 0.87 eV, but with an ε₂ of 46 that is too damped to count as a plasmon. The lowest zero that is sharp, or has little loss, is the plasmon at 21.19 eV. By axis, the lowest plasmons are: none under 8 eV (a zero at 0.78 eV is too damped) across c and 7.88 eV (a zero at 1.13 eV is too damped) along c.", "Up to 8 eV, the mean ε₂ of the transitions between bands has a local peak of 22 at 4.1 eV. It is already over 1 at 0.3 eV, the lowest energy that is looked at, so no onset is given. A clear window, in which it stays under 1 just above the plasmon, is looked for only where the plasmon lies under 5 eV.", "The absorption of a small sphere of it in water has no strong, clear peak between 0.5 and 5 eV, but rises to 43 μm² per μm³ by 5 eV. The sphere's plasmon needs ε₁ near −3.5 and a small ε₂.", "From 1.14 eV to 1.55 eV, ε₁ is negative for one polarisation and positive for another, and that is the widest of several such stretches. But to count as hyperbolic it has to be larger in size than ε₂ in both, and no such range is 0.05 eV wide. Within that stretch it comes nearest at 1.32 eV, where ε is −2.0 + 33i across c and 0.74 + 34i along c."]}, "run_times": {"this_property": ["r²SCAN single point with independent-particle optics (9 atoms, 648 k-points, 95 bands, k·p interpolation between the k-points): 93 s on 4 vCPUs (Intel Xeon)."]}}